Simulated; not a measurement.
{"formula": "Lu2Sn2O7", "space_group": "Fd-3m", "property": "point defect", "of": {"defect": "interstitial Sn"}, "method": {"name": "HSE06 supercell at one k-point, with the atoms held where r²SCAN left them after a search in PBEsol, and corrected for its size", "program": "VASP 6.6.1, with our DFT code for the band gap and the permittivities, and pydefect 0.10.1 for the correction", "known_error": "This sort of defect wasn't checked systematically, but donors' levels deeper than 0.1 eV were 0.3 eV from measured ones on average, and anion vacancies' 0.5 eV."}, "notes": ["Each charge's spin was chosen at a k-point that splits degenerate levels, and in PBEsol unless another came close there, so a higher one may be the true one. Only its likeliest places were calculated, so a lower one may have been missed. Only the nearest neighbours are listed, so longer bonds may be left out.", "The remaining notes are on the crystal's structure and ground state.", "The gap in r²SCAN is typically 20 to 30% too narrow, by our tests."], "caution": "Some of these results are doubtful; see the notes after them.", "structure": {"origin_choice": 2, "cell": {"a": 10.3}, "sites": [["Lu", "16c", 0, 0, 0], ["Sn", "16d", 0.5, 0.5, 0.5], ["O", "8a", 0.125, 0.125, 0.125], ["O", "48f", 0.4098, 0.125, 0.125]], "relaxed_in": "r²SCAN", "starting_structure": "a calculated one from the Materials Project"}, "values": {"host_band_gap_eV": 4.42, "stable_charges": [4, 2, 1, 0], "further_charges_may_be_stable": true, "transition_levels": [{"charges": "+4/+2", "above_valence_band_eV": 2.46, "below_conduction_band_eV": 1.96}, {"charges": "+2/+1", "above_valence_band_eV": 3.84, "below_conduction_band_eV": 0.58}, {"charges": "+1/0", "above_valence_band_eV": 4.2, "below_conduction_band_eV": 0.22}]}, "ground_state": {"method": "r²SCAN", "program": "our DFT code", "energy_above_hull_meV_per_atom": 0, "magnetic_order": "none"}, "notes_on_the_results": {"notes": ["Charges from +4 to 0 were calculated, in a supercell of 88 atoms whose images lie 10.3 Å apart. There, at one mean-value k-point, away from Γ, VASP relaxed 19 defect structures with PBEsol, and then, with r²SCAN, the best at each charge that the defect held. A relaxation stops, often at its first step in the second functional, once it is predicted to gain under 4 meV more in the first or 8 meV in the second, and that gain is counted. One that runs out of steps may have up to 50 meV left. The size correction (after Kumagai and Oba) uses a static permittivity of 21.", "VASP then ran HSE06 on five of the defect's structures and on the perfect cell, with the atoms held. Those are the states that were stable in r²SCAN or might become so, and the hybrid hasn't tested any other charge. The valence-band top is the perfect cell's highest level, moved by r²SCAN's step from its k-point to the true top, and the gap of 4.4 eV is HSE06's by our DFT code. These values leave out spin–orbit coupling, which narrows the ground state's gap by 0.02 eV.", "As the Fermi level rises through the gap, the defect's charge goes from +4 to +2, then +1, then 0. (+4/+2) lies 2.46 eV above the valence-band top and 1.96 eV below the conduction-band bottom. It takes more than one electron at once (negative U), and there the charge +3 lies 0.41 eV higher. (+2/+1) lies 3.84 eV above the valence-band top and 0.58 eV below the conduction-band bottom. (+1/0) lies 4.20 eV above the valence-band top and 0.22 eV below the conduction-band bottom. No negative state was found to be stable in the gap.", "Counting from the valence-band top, the study from r²SCAN's energies, in the same gap, has (+4/+2) at 2.45 eV; (+2/+1) at 3.75 eV; (+1/0) at 4.20 eV.", "At a charge of +2, it has 4 O at 2.10 to 2.27 Å, and 2 O atoms have moved 0.7 to 1.0 Å off their sites. At a charge of +1, with one unpaired electron and 47% of the atoms' spin on one Sn, it has 4 O at 2.21 to 2.33 Å, and one Lu atom has moved 1.5 Å away from it. At a charge of 0, it has 4 O at 2.29 to 2.38 Å, and one Lu atom has moved 1.4 Å away from it. At a charge of +4, it has 6 O at 2.02 to 2.14 Å.", "No run was made at a negative charge, since the search stops where PBEsol shows no level of the defect's own for more electrons, so such a state isn't ruled out.", "HSE06 often makes so wide a gap too narrow, by a few tenths of an eV or, in the widest, by over 2 eV, so levels may lie further from one edge or both than is given, and one just inside the true gap may be missed."]}, "run_times": {"this_property": ["Our DFT code, r²SCAN single point (22 atoms, 4×4×4 k-mesh): 11 s on 4 vCPUs (AMD EPYC).", "Our DFT code, HSE06 single point (22 atoms, 3×3×3 k-mesh): 21 s on 16 vCPUs (AMD EPYC).", "Our DFT code, r²SCAN single point with band energies (22 atoms, 4×4×4 k-mesh, bands at 4 k-points): 11 s on 4 vCPUs (AMD EPYC).", "Our DFT code, r²SCAN DFPT Γ-point phonons, permittivity and Born charges with their ground state (22 atoms, 4×4×4 k-mesh, further k-points of its own for the field's response): 65 s on 16 vCPUs (AMD EPYC).", "pydefect, finite-size charge corrections, 22 runs: 2 to 3 s each on 4 vCPUs, summing to 56 s.", "Its runs, timed or not, include those on the perfect crystal, and the semilocal search for the defect's structures."]}}